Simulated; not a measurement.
{"formula": "Ba3Mn2TaO9", "space_group": "C2/m", "property": "magnetic ground state among collinear orders", "method": {"name": "r²SCAN+U (U = 1.7 eV on Mn)", "program": "dft", "known_error": "On oxides and halides with a U in our tests, it told rightly whether a magnet has a net moment or is an antiferromagnet in 158 of 184, missed measured ordered moments by 0.3 μB on average, and gave an order to 10 of 11 that really have none. Its competing phases and elements may have used one too. Put on one zero, their energies agreed within 0.13 meV per atom in nine of ten, but about one magnetic run in fifty ended in another state."}, "notes": ["The moments are spins alone, and a site's is that within a sphere whose radius is about 0.4 of its atom's shortest bond.", "A label such as O1 counts that element's sites, in the structure's order.", "The values with spin–orbit coupling rest on a further run, with no atom moved and the spins started along c. All the others leave it out.", "In our tests on oxides, the gap in r²SCAN with a U missed measured ones by 0.5 eV on average, and was about as often too wide as too narrow."], "caution": "Some of these results are doubtful; see the notes after them.", "values": {"magnetic_order": "antiferromagnetic", "kind_of_order_is_decided_in_this_method": true, "net_moment_μB_per_formula_unit": 0.0, "site_moments_μB": {"Mn": [3.09, -3.09], "O1": [0.12, -0.12]}, "with_spin_orbit": {"sizes_of_spin_moments_μB": {"Mn": 3.09}}, "without_it_on_the_same_k_points": {"sizes_of_spin_moments_μB": {"Mn": 3.09}}, "list_of_orders": [{"order": "parallel spins", "energy_meV_per_magnetic_atom": 0}, {"order": "spins opposed in none of the Mn–Mn pairs at 3.96 Å, all at 5.74 Å and none at 6.91 Å", "energy_meV_per_magnetic_atom": 34}, {"order": "spins opposed in 1/3 of the Mn–Mn pairs at 3.96 Å, 2/3 at 5.74 Å and all at 6.91 Å", "energy_meV_per_magnetic_atom": 37}, {"order": "spins opposed in 1/3 of the Mn–Mn pairs at 3.96 Å, 1/3 at 5.74 Å and 2/3 at 6.91 Å", "energy_meV_per_magnetic_atom": 49}, {"order": "the ground state's order (spins opposed in 2/3 of the Mn–Mn pairs at 3.96 Å, 2/3 at 5.74 Å and none at 6.91 Å)", "energy_meV_per_magnetic_atom": 82}, {"order": "spins opposed in all of the Mn–Mn pairs at 3.96 Å, none at 5.74 Å and all at 6.91 Å", "energy_meV_per_magnetic_atom": 309}]}, "structure": {"cell": {"a": 9.983, "b": 5.57, "c": 6.957, "beta": 92.72}, "sites": [["Ba", "2a", 0, 0, 0], ["Ba", "4i", 0.3324, 0, 0.674], ["Mn", "4i", 0.3347, 0, 0.1586], ["Ta", "2c", 0, 0, 0.5], ["O", "2b", 0, 0.5, 0], ["O", "4e", 0.25, 0.25, 0], ["O", "4i", 0.1589, 0, 0.3418], ["O", "8j", 0.0849, 0.2543, 0.6698]], "relaxed_in": "r²SCAN+U (U = 1.7 eV on Mn)", "starting_structure": "a calculated one from the Alexandria database"}, "ground_state": {"method": "r²SCAN+U", "program": "dft", "energy_above_hull_meV_per_atom": 36}, "notes_on_the_results": {"notes": ["By their coarse meshes of k-points, the list's energies can be several meV off.", "The crystal's relaxation began in space group P-3m1 with 15 atoms in the primitive cell, and didn't keep that symmetry.", "Spins are opposed in all of the Mn–Mn pairs at 3.89 Å and in none at 4.06 Å. The spins form alternating (010) layers, 2.8 Å apart. The pairs that O bridges at over 140° are Mn–O–Mn at 3.89 Å (180°), all opposed; and Mn–O–Mn at 4.06 Å (180°), all parallel.", "This is the lowest state found from nine collinear starts. The list's distances and energies, per Mn, are from rougher runs with fewer k-points, on the structure to which parallel spins first relaxed. With the two compared states relaxed and with the full k-points, this state lies 15.3 meV per Mn below parallel spins. The list leaves out further states, from +67 up. In the list, the states at 0, +34, +37, +49 and +309 are metals.", "This order ends lower than in the list, after a relaxation that strains the crystal by up to 3.4% and shifts atoms by up to 0.09 Å.", "Parallel spins gain 9.4 meV per Mn by a distortion that changes the crystal's symmetry, to which an opposed order led, and the comparison allows for that."]}}